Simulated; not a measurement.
{"property": "core-level binding energies and their shifts (XPS)", "surface": "bare cubic TaN(100), distorted", "species": "SiH4 (silane), after a reaction on the surface. It is split into SiH2 (bonded to the surface's N and Ta) and 2 × H (bonded to the surface's Ta). Within the adsorbate 2 Si–H bonds opened.", "series": ["Core levels of the products of the adsorption of the hydrides of Si, P, S and Cl on bare cubic TaN(100), distorted, changing the element", "Core levels of the products of the adsorption of the chlorosilanes on bare cubic TaN(100), distorted, changing the number of Cl", "Core levels of the products of the adsorption of the dimethylaminosilanes on bare cubic TaN(100), distorted, changing the number of amino groups", "Core levels of the products of the adsorption of SiHx on bare cubic TaN(100), distorted, changing the number of H", "Core levels of the products of the adsorption of the compounds SiX4 on bare cubic TaN(100), distorted, changing the ligands", "Core levels of the products of the adsorption of SiH4 on the bare (100) faces of cubic nitrides and carbides, changing the compound"], "slab": "The slab was cut from the bulk crystal, with 3 atomic layers. The lowest is held at the bulk's places. The best arrangements from annealing with the learned potential PET-MAD-S were at most 0.01 eV lower in DFT. Here its cell has 48 Ta, 48 N, Si and 4 H in all, on 1.54 nm², which makes 0.65 of the added species per nm². Real cubic TaN has vacancies. This perfect, thin slab distorts, which lifts one top N in four and lowers the energy by about 0.17 eV for each top Ta. That pattern is this cell's, not a measured one, and an adsorbate can change it. The clean face is metastable, as a rearranged form of a slab of 64 atoms lies about 0.9 eV lower in r²SCAN+rVV10.", "definition": "A binding energy is the energy that takes one electron out of that atom's core shell, with the other electrons relaxed and the nuclei held, as in the main line of an X-ray photoelectron spectrum (XPS). It counts from the Fermi level. For a shift from a gas, the clean face's work function is added. A shift is this line less the other, so that a positive one is a higher binding energy. Its initial-state part is the change in the depth of the shell's Kohn–Sham level without a hole, and its final-state part is the rest, which is negative where the hole is better screened. Satellites, multiplets and vibrations are left out.", "method": "Plane-wave PAW DFT in VASP 6.6.1, in r²SCAN, RPBE and PBEsol, all on that one structure, with a cutoff of 450 eV, real-space projectors, Gaussian smearing of 0.15 eV, a Γ-centred 3×3 mesh, and the Coulomb kernel cut off across the vacuum. The PAW files are Ta_pv, N_GW, Si_GW and H. Each energy is the difference of two self-consistent total energies, with and without the hole (ΔSCF). The hole is spherical and has no spin, and the rest of the core is frozen. The runs have no spin. The electron goes to the Fermi level. Our own classical correction, for a charge and its mirror image with the calculated dipole, takes out the repulsion of the hole's periodic images. Charges are Bader's, from critic2, and count the hole's own. They're only a rough guide to a shift, since a hole makes its atom's basin swell, and the border between two atoms of one element moves easily. So a species' gain of Bader electrons overstates what the hole draws from the slab, most of all where its atom is bonded to the surface. A bond here is a distance within about 0.4 Å of the sum of two covalent radii. For H that is 0.3 Å, but one of the species' that bridges to the surface stays bonded until it's about a fifth further off than in the free molecule.", "scale": "The calculation gives only differences, so each functional is made to match one measured line of each element, which no shift depends on: Si 2p3/2 at 107.1 eV in SiH4 gas (our estimate from the 107.3 eV that Ozaki et al., 2016 give for Si 2p, which we take for the doublet's centre); N 1s at 405.52 eV in NH3 gas (as given by Jana and Herbert, 2023); Ta 4f7/2 at 21.6 eV from the Fermi level in tantalum (as given by the X-Ray Data Booklet).", "known_errors": "Our lab check was on faces of metals, clean and with atoms or small molecules. r²SCAN missed 19 measured shifts of the substrate's own top atoms by 0.07 eV on average, or 20% of their mean size (RPBE by 0.06 eV and PBEsol by 0.06 eV), and by 0.1 at most, and had the right sign in 15 of the 15 of 0.2 eV or more. It missed 34 binding energies by 0.20 eV on average, or 0.05% (RPBE by 0.26 eV and PBEsol by 0.27 eV), and by 0.7 at most. In a change of those from one species or surface to another it missed by 0.29 eV, or 23% of the changes' mean size. That met our own marks. It had no case like this one, with such a species on this sort of substrate, so these values' errors may be larger. The scale of Ta is set in a metallic crystal, and carries over to other materials less well. On such scales r²SCAN's binding energies of gases were off from measurements by -0.1 to +0.1 eV for Sn, -1.2 to -0.3 eV for Ti, -1.1 to -0.3 eV for Cr, +0.3 to +0.4 eV for Fe and +0.2 to +0.9 eV for Co (at most 0.3%), and no other element was tested. A distance between such a line and another element's has that error too, and shifts between like compounds should be surer. On the molecules by which we chose the PAW files, r²SCAN's shifts differed on average from those of all-electron PySCF, whose whole core relaxes, by 0.18 eV for Si (7%; 6 molecules; 0.11 eV in the final-state part alone), 0.04 eV for N (1%; 8 molecules; 0.02 eV in the final-state part alone) and 0.19 eV for Ta (6%; 3 molecules; 0.07 eV in the final-state part alone). In tests on Al, Cu or Ru, a line moved by 0.02 eV on average and 0.07 at most with the holes twice as far apart, at the same coverage (6 holes, in PBEsol); by 0.01 eV on average and 0.02 at most with a finer k-mesh (6 holes, in PBEsol); by 0.04 eV on average and 0.14 at most with a cutoff of 600 eV and exact projectors (6 holes, in r²SCAN). At the top of a tall species the holes' distance moved one by 0.11 eV. No thicker slab of a metal was tested. No shift of a surface species from a free molecule was checked against measurements, and such a one also has the error of the face's vacuum level. The lines are for this coverage, and include the field of the species in the other cells. In three PBEsol tests outside metals, a quarter of the coverage moved a line by 0.14 to 0.37 eV, or 14 to 27% of the species' change to the vacuum level. A line also depends on its structure: bonds 0.02 Å shorter moved one molecule's Hf 4f by 0.22 eV.", "substrate": {"about": "Its own lines are of a hole in a supercell of 128 atoms of the bulk crystal, at the slab's calculated lattice. The scales' crystals have lattices of their own, so even a pure metal's line can differ a little from the one that sets its scale.", "doubt": "Ta's levels in the clean slab's middle lie 0.8 eV higher than the bulk's, from the Fermi level in r²SCAN. So the slab is probably too thin, or too distorted, and its lines and shifts may be off by as much.", "binding_energy_eV": {"Ta 4f7/2": {"r²SCAN": 24.02, "RPBE": 23.92, "PBEsol": 23.89}, "N 1s": {"r²SCAN": 398.42, "RPBE": 398.45, "PBEsol": 398.64}}, "clean_face's_work_function_eV": {"r²SCAN": 3.28, "RPBE": 3.18, "PBEsol": 3.49}, "work_function_with_the_species_in_r²SCAN_eV": 3.64}, "lines": [{"line": "Si 2p3/2", "atom": "Si1", "which_is": "Si in SiH2, bonded to 2 H, and to N of the surface", "atoms_like_it_with_itself": 1, "bond_lengths_ang": {"H": [1.78, 1.78], "surface N": [1.86]}, "height_over_the_clean_face's_outermost_heavy_atom_ang": 1.4, "binding_energy_eV": {"r²SCAN": 100.82, "RPBE": 100.8, "PBEsol": 100.84}, "shifts": [{"from": "free SiH4's Si bonded to 4 H", "eV": {"r²SCAN": -3.0, "RPBE": -3.12, "PBEsol": -2.77}, "initial-state_part_in_r²SCAN_eV": 0.38, "final-state_part_in_r²SCAN_eV": -3.38}], "in_r²SCAN": {"bader_charge_without_and_with_the_hole_e": [1.48, 1.1], "species'_gain_of_bader_electrons_with_the_hole": 1.06, "correction_for_the_hole's_images_already_included_eV": 0.0}}, {"line": "N 1s", "atom": "N2", "which_is": "surface N bonded to 5 Ta, and to Si of the species", "atoms_like_it_with_itself": 1, "bond_lengths_ang": {"Ta": [2.28, 2.28, 2.3, 2.31, 2.31], "species Si": [1.86]}, "height_over_the_clean_face's_outermost_heavy_atom_ang": -0.4, "binding_energy_eV": {"r²SCAN": 397.94, "RPBE": 397.98, "PBEsol": 398.17}, "shifts": [{"from": "the substrate's own line", "eV": {"r²SCAN": -0.49, "RPBE": -0.47, "PBEsol": -0.46}, "initial-state_part_in_r²SCAN_eV": -0.64, "final-state_part_in_r²SCAN_eV": 0.15}], "in_r²SCAN": {"bader_charge_without_and_with_the_hole_e": [-1.95, -1.58], "correction_for_the_hole's_images_already_included_eV": 0.0}}, {"line": "Ta 4f7/2", "atom": "Ta3", "which_is": "surface Ta bonded to H and 5 N", "atoms_like_it_with_itself": 4, "bond_lengths_ang": {"H": [1.88], "N": [2.16, 2.21, 2.25, 2.25, 2.31]}, "height_over_the_clean_face's_outermost_heavy_atom_ang": -0.6, "binding_energy_eV": {"r²SCAN": 23.7, "RPBE": 23.55, "PBEsol": 23.5}, "shifts": [{"from": "the substrate's own line", "eV": {"r²SCAN": -0.32, "RPBE": -0.36, "PBEsol": -0.39}, "initial-state_part_in_r²SCAN_eV": -0.44, "final-state_part_in_r²SCAN_eV": 0.12}], "in_r²SCAN": {"bader_charge_without_and_with_the_hole_e": [1.83, 1.31], "range_of_the_like_atoms'_initial-state_shifts_from_this_one_eV": [0.0, 0.08], "correction_for_the_hole's_images_already_included_eV": 0.0}}], "agreement_of_the_functionals": {"shifts_whose_sign_they_agree_on": 3, "shifts_whose_sign_they_disagree_on": 0, "their_mean_span": "0.15 eV, or 12% of the shifts' mean size"}, "clean_face's_top_atoms'_binding_energies_in_r²SCAN_eV": ["N bonded to 5 Ta, 0.0 Å deep: 397.65", "Ta bonded to 5 N, 0.7 Å deep: 23.85", "N bonded to 5 Ta, 0.6 Å deep: 397.33"], "structure": {"about": "In Å, with z along the outward normal. The atoms with lines are numbered, and the rest of the species and the slab's nearest atoms follow.", "cell_ang": [[12.409, 0.0, 0.0], [0.0, 12.409, 0.0], [0.0, 0.0, 17.0]], "atoms": ["Si1 0.00 0.00 0.00", "N2 -0.07 0.00 -1.86", "Ta3 -1.66 -1.67 -2.01", "H 1.26 -1.24 -0.18", "H 1.26 1.24 -0.18", "H -1.31 -1.44 -0.18", "Ta 1.62 -1.52 -2.02", "Ta 1.63 1.52 -2.02", "H -1.32 1.44 -0.18", "N -3.19 -3.13 -1.63", "N -3.09 0.00 -1.82", "N -1.60 -1.38 -4.25", "N 0.03 -3.15 -1.98", "Ta 0.13 -0.01 -4.15", "Ta -1.66 1.66 -2.01", "N 3.19 0.00 -1.71", "Ta -2.99 -3.10 -4.06", "Ta -1.64 -4.57 -2.10", "N 0.02 3.15 -1.98", "Ta -4.59 -1.56 -2.12", "Ta -0.14 -3.04 -4.18", "N 3.08 -3.12 -1.76", "N 3.08 3.12 -1.76", "Ta -3.25 0.00 -4.09", "N -1.58 1.37 -4.24", "N 1.57 1.70 -4.27", "N 1.59 -1.71 -4.28"]}, "run_times": ["the ground state of a slab in VASP, in PBEsol and then RPBE and then r²SCAN (101 atoms): 1,346 s on 16 vCPUs (AMD EPYC).", "a core hole of a slab in VASP, in PBEsol and then RPBE and then r²SCAN, 3 runs (101 atoms): 1,857 to 2,166 s each on 16 vCPUs (AMD EPYC, Intel Xeon)."]}